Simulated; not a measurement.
{"formula": "AgGe4Te5", "space_group": "I4/mmm", "property": "electric field gradients and quadrupole couplings", "method": {"name": "r²SCAN+rVV10", "program": "dft", "known_error": "In our tests on 74 crystals, 83 quadrupole couplings of various elements lay typically 10% from the measured ones, and within 25% four times in five, though small ones can be far off."}, "notes": ["The gradients are for atoms at rest. Vzz is the tensor's principal value of largest size. A coupling is the size of eQVzz/h, for the isotope's tabulated quadrupole moment Q (Stone, IAEA, INDC(NDS)-0833, 2021). A site's number counts its element's sites in the structure's order.", "Spin–orbit coupling is left out, which can move the gradients at and beside Te. In our tests it moved some heavy elements' by next to nothing, and Bi's in Bi₂Se₃ by over half."], "caution": "Some of these results are doubtful; see the notes after them.", "structure": {"cell": {"a": 4.152, "c": 29.661}, "sites": [["Ag", "2a", 0, 0, 0], ["Ge", "4e", 0, 0, 0.1983], ["Ge", "4e", 0, 0, 0.4004], ["Te", "2b", 0, 0, 0.5], ["Te", "4e", 0, 0, 0.1009], ["Te", "4e", 0, 0, 0.3002]], "relaxed_in": "r²SCAN+rVV10", "starting_structure": "a calculated one from the Alexandria database"}, "values": {"sites": {"Ag": {"Vzz_1e21_V_per_m2": 1.42, "asymmetry": 0.0}, "Ge1": {"Vzz_1e21_V_per_m2": -0.94, "asymmetry": 0.0, "Vzz_axis": "along c (towards a neighbouring Te)", "isotope": "73Ge", "quadrupole_coupling_size_MHz": 4.48, "highest_NQR_line_MHz": 0.746}, "Ge2": {"Vzz_1e21_V_per_m2": -0.6, "asymmetry": 0.0, "Vzz_axis": "along c (towards a neighbouring Te)", "isotope": "73Ge", "quadrupole_coupling_size_MHz": 2.86, "highest_NQR_line_MHz": 0.476}, "Te1": {"Vzz_1e21_V_per_m2": 7.61, "asymmetry": 0.0}, "Te2": {"Vzz_1e21_V_per_m2": -5.15, "asymmetry": 0.0}, "Te3": {"Vzz_1e21_V_per_m2": -4.5, "asymmetry": 0.0}}}, "ground_state": {"method": "r²SCAN+rVV10", "program": "dft", "energy_above_hull_meV_per_atom": 40, "magnetic_order": "none"}, "notes_on_the_results": {"notes": ["At Ge2, a coarser mesh of k-points changes the gradient by 6%.", "By Löwdin's projections, Ge1's p orbital along the axis of Vzz holds 0.76 electrons, and the two across it 0.75 each on average; Ge2's p orbital along the axis of Vzz holds 0.75 electrons, and the two across it 0.74 each on average. These counts move charge from anions to cations, so they compare only between sites with like neighbours, and to about 0.03 electron. In our tests an imbalance of under 0.2 electron followed the gradient poorly.", "At Ag, Te1, Te2 and Te3, a coarser mesh of k-points may change the gradient by up to a quarter, or by 0.04 × 10²¹ V/m² where it is small."]}, "run_times": {"this_property": ["r²SCAN+rVV10 single point with electric field gradients, 2 runs (10 atoms): 21 s (675 k-points) and 34 s (1,600 k-points) on 16 vCPUs (Intel Xeon).", "r²SCAN+rVV10 single point (10 atoms, 400 k-points): 94 s on 4 vCPUs (Intel Xeon).", "Together these used 21 vCPU-minutes."]}}